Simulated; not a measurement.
{"formula": "GaNbO4", "space_group": "C2/m", "property": "point defect", "of": {"defect": "interstitial Nb"}, "method": {"name": "HSE06 supercell at one k-point, with the atoms held where r²SCAN left them after a search in PBEsol, and corrected for its size", "program": "VASP 6.6.1, with our DFT code for the band gap and the permittivities, and pydefect 0.10.1 for the correction", "known_error": "This sort of defect wasn't checked systematically, but donors' levels deeper than 0.1 eV were 0.3 eV from measured ones on average, and anion vacancies' 0.5 eV."}, "notes": ["Charges from +5 to −1 were calculated, in a supercell of 72 atoms whose images lie 9.5 Å apart. There, at one mean-value k-point, away from Γ, VASP relaxed 19 defect structures with PBEsol, and then, with r²SCAN, the best at each charge that the defect held. A relaxation stops, often at its first step in the second functional, once it is predicted to gain under 4 meV more in the first or 8 meV in the second, and that gain is counted. One that runs out of steps may have up to 50 meV left. The size correction (after Kumagai and Oba) uses a static permittivity of 11.7 to 18.9 by axis.", "Each charge's spin was chosen in PBEsol, at a k-point that splits degenerate levels, so a higher one may be the true one. Only its likeliest places were calculated, so a lower one may have been missed. Only the nearest neighbours are listed, so longer bonds may be left out.", "The remaining notes are on the crystal's structure and ground state.", "In a wide-gap oxide of Ti, V, Nb, Ta, Mo or W, the gap in r²SCAN is typically 0 to 15% below the measured edge of absorption, by our tests."], "caution": "Some of these results are doubtful; see the notes after them.", "values": {"host_band_gap_eV": 5.12, "stable_charges": [5, 4, 3, 2, 1, 0], "transition_levels": [{"charges": "+5/+4", "above_valence_band_eV": 2.34, "below_conduction_band_eV": 2.78}, {"charges": "+4/+3", "above_valence_band_eV": 2.71, "below_conduction_band_eV": 2.41}, {"charges": "+3/+2", "above_valence_band_eV": 3.72, "below_conduction_band_eV": 1.4}, {"charges": "+2/+1", "above_valence_band_eV": 3.92, "below_conduction_band_eV": 1.2}, {"charges": "+1/0", "above_valence_band_eV": 4.14, "below_conduction_band_eV": 0.98}]}, "structure": {"cell": {"a": 12.491, "b": 3.795, "c": 6.622, "beta": 107.9}, "sites": [["Ga", "4i", 0.1976, 0, 0.316], ["Nb", "4i", 0.1035, 0, 0.7323], ["O", "4i", 0.0543, 0, 0.3649], ["O", "4i", 0.1379, 0, 0.0162], ["O", "4i", 0.259, 0, 0.6454], ["O", "4i", 0.3621, 0, 0.2979]], "relaxed_in": "r²SCAN", "starting_structure": "a measured one from the Crystallography Open Database"}, "ground_state": {"method": "r²SCAN", "program": "our DFT code", "energy_above_hull_meV_per_atom": 0, "magnetic_order": "none"}, "notes_on_the_results": {"notes": ["VASP then ran HSE06 on seven of the defect's structures and on the perfect cell, with the atoms held. Those are the states that were stable in r²SCAN or might become so, and the hybrid hasn't tested any other charge. The valence-band top is the perfect cell's highest level, moved by r²SCAN's step from its k-point to the true top, and the gap of 5.1 eV is HSE06's by our DFT code.", "As the Fermi level rises through the gap, the defect's charge goes from +5 to +4, then +3, then +2, then +1, then 0. (+5/+4) lies 2.34 eV above the valence-band top and 2.78 eV below the conduction-band bottom. (+4/+3) lies 2.71 eV above the valence-band top and 2.41 eV below the conduction-band bottom. (+3/+2) lies 3.72 eV above the valence-band top and 1.40 eV below the conduction-band bottom. (+2/+1) lies 3.92 eV above the valence-band top and 1.20 eV below the conduction-band bottom. (+1/0) lies 4.14 eV above the valence-band top and 0.98 eV below the conduction-band bottom. No negative state was found to be stable in the gap (though the crossing (0/−1) lies only 0.27 eV inside the conduction band).", "Counting from the valence-band top, the study from r²SCAN's energies, in the same gap, has (+5/+4) at 2.45 eV; (+4/+3) at 2.73 eV; (+3/+2) at 3.63 eV; (+2/+1) at 3.91 eV; (+1/0) at 4.06 eV.", "At a charge of +3, with two unpaired electrons and 82% of the atoms' spin on one Nb, it has 7 O at 2.15 to 2.44 Å. At a charge of +2, with one unpaired electron and 72% of the atoms' spin on one Nb, it has 7 O at 2.18 to 2.55 Å. At a charge of +4, with one unpaired electron and 83% of the atoms' spin on one Nb, it has 7 O at 2.07 to 2.47 Å. At a charge of +1, it has 5 O at 2.03 to 2.45 Å. At a charge of +5, it has 6 O at 2.00 to 2.13 Å.", "At a charge of −1, HSE06 leaves a force of 0.8 eV/Å, net of any in the perfect cell, on an atom of a localised state that misses being stable by 0.27 eV, so that state might gain up to some tenths of an eV by relaxing.", "Where Nb has a partly filled d or f shell, its levels are less sure, since its structures and spins are r²SCAN's, and a hybrid too can misplace such a shell. At a charge of +5 the correction for the cell's size is 3.6 eV. It takes the charge as a point, and hasn't been tested here at so high a charge, so what rests on that state is less sure than usual.", "The charges +2 and +1 are stable by 0.11 eV at most, which is within this method's error, so they may not all be stable. In such a compound of Nb, HSE06's gap may be too wide as well as too narrow, and the levels' depths err with it.", "The remaining notes are on the crystal's structure and ground state.", "The crystal's relaxation began in space group C2 with 12 atoms in the primitive cell, and ended within 0.03 Å of the higher symmetry of space group C2/m."]}, "run_times": {"this_property": ["Our DFT code, r²SCAN single point (12 atoms, 72 k-points): 6 s on 4 vCPUs (AMD EPYC).", "Our DFT code, HSE06 single point with band energies (12 atoms, 36 k-points, bands at 6 k-points): 44 s on 16 vCPUs (AMD EPYC).", "Our DFT code, r²SCAN single point with band energies (12 atoms, 135 k-points, bands at 4 k-points): 9 s on 4 vCPUs (AMD EPYC).", "Our DFT code, r²SCAN DFPT Γ-point phonons, permittivity and Born charges with their ground state (12 atoms, 72 k-points, further k-points of its own for the field's response): 23 s on 16 vCPUs (AMD EPYC).", "pydefect, finite-size charge corrections, 27 runs: 2 to 3 s each on 4 vCPUs (AMD EPYC), summing to 68 s.", "Its runs, timed or not, include those on the perfect crystal, and the semilocal search for the defect's structures."]}}